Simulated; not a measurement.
{"formula": "WFeP", "space_group": "Pnma", "property": "magnetic ground state among collinear orders", "method": {"name": "r²SCAN", "program": "dft", "known_error": "On metals with no moment on V to Ni or in an f shell in our tests, it told rightly whether a magnet has a net moment or is an antiferromagnet in 4 of 7, gave moments to 7 of 18 that have no magnetic order, and made weak magnets' moments several times too large. Its competing phases and elements may have used any of our builds. Put on one zero, their energies agreed within 0.13 meV per atom in nine of ten, but about one magnetic run in fifty ended in another state."}, "notes": ["The moments are spins alone, and a site's is that within a sphere whose radius is about 0.4 of its atom's shortest bond.", "The values with spin–orbit coupling rest on a further run, with no atom moved and the spins started along c. All the others leave it out.", "r²SCAN puts the magnetic metals Cr, Fe and Co too low in energy beside many of their compounds, so one that has been made can seem unstable, most of all where that element is among its competing phases."], "caution": "Some of these results are doubtful; see the notes after them.", "values": {"magnetic_order": "antiferromagnetic", "kind_of_order_is_decided_in_this_method": false, "net_moment_μB_per_formula_unit": 0.0, "site_moments_μB": {"W": [0.17, -0.17]}, "with_spin_orbit": {"sizes_of_spin_moments_μB": {"W": 0.15}}, "without_it_on_the_same_k_points": {"sizes_of_spin_moments_μB": {"W": 0.17}}, "list_of_orders": [{"order": "the ground state's order (spins opposed in all of the W–W pairs at 2.94 Å and all at 3.12 Å)", "energy_meV_per_magnetic_atom": -2.7}, {"order": "no moments", "energy_meV_per_magnetic_atom": 0}]}, "structure": {"cell": {"a": 5.871, "b": 3.638, "c": 6.68}, "sites": [["W", "4c", 0.0274, 0.25, 0.1703], ["Fe", "4c", 0.1403, 0.25, 0.5643], ["P", "4c", 0.2724, 0.25, 0.8777]], "relaxed_in": "r²SCAN", "starting_structure": "a calculated one, made by putting other elements into a structure from the Materials Project or the Crystallography Open Database and relaxing it with the learned potential PET-OMat"}, "ground_state": {"method": "r²SCAN", "program": "dft", "energy_above_hull_meV_per_atom": 24}, "notes_on_the_results": {"notes": ["By their coarse meshes of k-points, the list's energies can be several meV off.", "The magnetic order is undecided, since the lowest states are too close to rank with confidence. The values are for one of them. Spins are opposed in all of the W–W pairs at 2.93 Å and in all at 3.12 Å. The spins form alternating (110) layers, 1.5 Å apart. DFT often gives a metal weak moments that the real one lacks, so this one's may not be real.", "This is the lowest state found from 15 collinear starts. The list's distances and energies, per W, are from rougher runs with fewer k-points, on the structure relaxed from parallel spins. With the two compared states relaxed and with the full k-points, this state lies 3.2 meV per W below the state without moments."]}}